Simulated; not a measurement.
{"formula": "Sr5SnSe6", "space_group": "C2/m", "property": "electronic permittivity and Born charges", "method": {"name": "HSE06 perturbation theory, with the ions held, on the structure from r²SCAN+rVV10", "program": "dft", "known_error": "In our tests of HSE06 on 19 crystals without moments, the electronic permittivity was typically 2% from the measured one, and at worst 35% too low."}, "notes": ["The indices and the reflectance, at normal incidence, hold well below the gap and above the vibrations, and the polarisability is by Clausius and Mossotti's relation. A single permittivity is a mean over directions, and the single index and the reflectance follow from the mean electronic permittivity. The principal indices are listed lowest first, and the birefringence is their spread.", "Tensors have x along a and y in the plane of a and b, and a Born tensor is that of the atom at its site's listed position, with a row for each direction of the field. An element's sites are numbered in the structure's order.", "The structure's stability wasn't tested in HSE06.", "The values leave out spin–orbit coupling.", "The remaining notes are on the crystal's structure and ground state.", "The gap in r²SCAN+rVV10 is typically 20 to 30% too narrow, by our tests."], "values": {"electronic_permittivity": 5.63, "refractive_index": 2.37, "principal_refractive_indices": [2.372, 2.373, 2.376], "birefringence": 0.004, "reflectance_below_the_gap": 0.166, "electronic_polarisability_Å3_per_formula_unit": 52.1, "electronic_permittivity_tensor": [[5.64, 0, 0], [0, 5.63, 0], [0, 0, 5.63]], "born_charges_e": [{"site": "Sr1", "mean": 2.45, "tensor": [[2.68, 0, -0.02], [0, 1.96, 0], [-0.03, 0, 2.72]]}, {"site": "Sr2", "mean": 2.45, "tensor": [[2.14, 0, 0.01], [0, 2.5, 0], [0.02, 0, 2.72]]}, {"site": "Sr3", "mean": 2.26, "tensor": [[2.45, 0, 0.01], [0, 2.45, 0], [0, 0, 1.88]]}, {"site": "Sn", "mean": 3.72, "tensor": [[3.76, 0, 0], [0, 3.73, 0], [0.02, 0, 3.67]]}, {"site": "Se1", "mean": -2.6, "tensor": [[-2.94, 0, 0.49], [0, -2.28, 0], [0.47, 0, -2.58]]}, {"site": "Se2", "mean": -2.6, "tensor": [[-2.43, 0.33, -0.25], [0.25, -2.76, 0.43], [-0.24, 0.41, -2.6]]}]}, "structure": {"cell": {"a": 7.608, "b": 13.177, "c": 7.607, "beta": 109.46}, "sites": [["Sr", "2a", 0, 0, 0], ["Sr", "4g", 0, 0.3343, 0], ["Sr", "4h", 0, 0.1669, 0.5], ["Sn", "2d", 0, 0.5, 0.5], ["Se", "4i", 0.2522, 0, 0.7477], ["Se", "8j", 0.2479, 0.3349, 0.7483]], "relaxed_in": "r²SCAN+rVV10", "starting_structure": "a calculated one from the Alexandria database"}, "ground_state": {"method": "r²SCAN+rVV10", "program": "dft", "energy_above_hull_meV_per_atom": 24, "magnetic_order": "none"}, "run_times": {"this_property": ["HSE06 single point (12 atoms, 18 k-points): 12 s on 16 vCPUs (AMD EPYC).", "HSE06 DFPT permittivity and Born charges with their ground state (12 atoms, 18 k-points, further k-points of its own for the field's response): 1.7 min on 32 vCPUs (Intel Xeon).", "Together these used 58 vCPU-minutes."]}}